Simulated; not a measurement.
{"formula": "KHgAsCl6", "space_group": "P312", "property": "spin–orbit splittings at the band edges", "method": {"name": "r²SCAN with spin–orbit coupling", "program": "dft", "known_error": "In our tests on 11 semiconductors with no atom heavier than tellurium, r²SCAN's split-off energies were typically 5% under the measured ones (in Carrier and Wei, arXiv:cond-mat/0403409), while its gaps are usually too narrow, and its spin splittings have had only one test against measurement (Sakano et al., arXiv:1205.3005)."}, "notes": ["The bands, and so the gap, were made self-consistent with spin–orbit coupling, with no atom moved.", "The remaining notes are on the crystal's structure and ground state.", "The gap of a halide in r²SCAN+rVV10 is typically 25 to 35% too narrow, by our tests."], "values": {"r²SCAN_gap_without_the_coupling_eV": 3.01, "r²SCAN_gap_with_the_coupling_eV": 3.01, "valence_top_at": "A", "conduction_bottom_at": "Γ", "valence_spin_splitting_meV": 0, "valence_spin_splitting_coefficient_α_eV_Å": "under 0.05", "conduction_spin_splitting_meV": 0, "conduction_spin_splitting_coefficient_α_eV_Å": "under 0.05"}, "structure": {"cell": {"a": 6.727, "c": 6.569}, "sites": [["K", "1a", 0, 0, 0], ["Hg", "1d", "1/3", "2/3", 0.5], ["As", "1f", "2/3", "1/3", 0.5], ["Cl", "6l", 0.3794, 0.0184, 0.2756]], "relaxed_in": "r²SCAN+rVV10", "starting_structure": "a calculated one from the Alexandria database"}, "ground_state": {"method": "r²SCAN+rVV10", "program": "dft", "energy_above_hull_meV_per_atom": 76, "magnetic_order": "none"}, "notes_on_the_results": {"notes": ["Without the coupling, neither edge is a threefold level that lies clear of the other bands, so no split-off energy is given.", "Spins at the valence edge: the band's two branches lie within 1 meV of each other. Near A they have no splitting that is linear in k, or one with a coefficient under 0.05 eV Å. The fit gives about 0.029, which is too small to be resolved here.", "Spins at the conduction edge: the band's two branches lie within 1 meV of each other. Near Γ they have no splitting that is linear in k, or one with a coefficient under 0.05 eV Å. The fit gives about 0.006, which is too small to be resolved here."]}, "run_times": {"this_property": ["r²SCAN single point, 2 runs (9 atoms): 13 s (4×4×4 k-mesh) and 27 s (150 k-points) on 4 vCPUs (Intel Xeon).", "r²SCAN single point with band energies, 2 runs (9 atoms, 4×4×4 k-mesh): 17 s (bands at 18 k-points) and 24 s (bands at 48 k-points) on 4 vCPUs (Intel Xeon).", "r²SCAN+SOC single point with band energies (9 atoms, 4×4×4 k-mesh, with a search for the band edges over many further k-points): 20 s on 16 vCPUs (Intel Xeon).", "Together these used 11 vCPU-minutes."]}}